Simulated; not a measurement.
{"step": "Si–Si + a free H atom → Si• + H–Si, or a bridge of H", "site": "a vacancy of O", "place": "5.4 Å into the amorphous SiO₂ from interface 1, amorphous InGaZnO₄ under amorphous SiO₂", "stack": "amorphous SiO₂ on amorphous InGaZnO₄ (model 2)", "series": ["the reactions of one O vacancy (at O130, a vacancy of O) in a stack of amorphous SiO₂ on amorphous InGaZnO₄ (model 2), by the reagent", "the step Si–Si + a free H atom → Si• + H–Si, or a bridge of H, at the O vacancy of amorphous SiO₂ in a stack of amorphous SiO₂ on amorphous InGaZnO₄ (model 2), by its depth at interface 1, amorphous InGaZnO₄ under amorphous SiO₂"], "model": "The clean cell has 245 atoms and is 11.0 × 11.0 Å in the plane. It repeats 14 Å of amorphous InGaZnO₄ and 13 Å of amorphous SiO₂, with no vacuum. The periodic stack has 14 Å of amorphous InGaZnO₄ and 13 Å of amorphous SiO₂, with two abrupt interfaces and no hydrogen. Both glasses were melted and quenched together, with walls to keep their cations from mixing, on the learned potential NEP89, and then annealed on the learned potential PET-MAD, while a restraint kept the layers from polarising along the normal. This one was chosen from 8 that r²SCAN relaxed, by their energies, gaps, built-in fields and odd coordinations. r²SCAN aged it by keeping whichever of 280 local disturbances lowered it, and relaxed its atoms and its period at a fixed area. It is one model of many possible local structures.", "method": "Plane-wave PAW DFT in our DFT code, with waves that fade out about a cutoff of 510 eV and end at 561, the one k-point (¼, ¼, ¼) and 0.01 eV of Gaussian smearing. A model of springs sketched routes for this step, with its possible partners and the sides from which they meet. A learned potential followed those, and proposed 3 routes. The meta-GGA r²SCAN took a single point at each one's top, and relaxed the ends of the lowest 2, with all atoms free in a fixed lattice. It ran a climbing-image nudged elastic band of five inner images on 2 of them, and the one with about the lowest top is given, with a preference for the named bonds and for low ends. The screened hybrid HSE06 then relaxed that route's ends and band again. The values in the double range-separated hybrid HISS and the long-range corrected hybrid LC-ωPBE are single points on HSE06's structures. The values in r²SCAN+rVV10 and the GGA RPBE are single points on r²SCAN's structures. The periodic images of each stage's fitted dipole are removed by this study's own model of layered dielectrics. Every functional's start, top and end were solved with a search for lower electronic states. This is one step at one site of one model, and another mechanism can be lower. The energies have no vibrations, tunnelling or temperature.", "known_errors": "Against 10 measured activation energies of H₂'s reaction with dangling bonds and of the H's loss, with zero-point terms, HSE06 was 0.35 eV off on average (16% of their size). That missed our marks, but beat predicting no change between like cases. The others' mean misses were: HISS 0.36 eV (17%), r²SCAN 0.39 eV (18%). At the Si and Ge of a channel, its barriers counted from H₂ in the gas were on average 0.33 eV too low (21%), and its energies to free an H atom 0.48 eV too high (18%). Some of the measured barriers count from H₂ dissolved in the oxide, which could move that first error by 0.1 eV (6%) either way. Those are all in Si, SiGe, SiC or SiO₂, and no other material's, passivant's or step's energy was checked. In 162 cases drawn at random, a wider search from another seed found a top over 0.1 eV lower in r²SCAN for 11, by up to 1.05 eV (65% of its barrier). In 124 cases, VASP's r²SCAN barrier on the same structures differed by 0.01 eV on average (0.9%). A site alone was relaxed once from the clean stack's structure, with no search for lower forms. ", "notes": ["In HSE06 and r²SCAN the start reacted as it relaxed, so it was relaxed again with Si170–H246 held apart, at about a learned potential's distance. It is no minimum, and energies that count from it depend on that distance.", "In HSE06 and r²SCAN the program warned that the band's barrier is doubtful.", "In HSE06 and r²SCAN no point of the path is higher than its start, which stands for the top."], "conventions": "The reaction energy is the end's less the start's. Each is this route's own local minimum, with the reactants or the products side by side, and their lowest form can lie well under it. Atoms keep their numbers in the clean stack, but for added ones and the site's own H, which follow those, and z runs across the layers. Each near atom is given in one periodic image, so a bond may cross the cell's edge. An IAO charge is an atom's charge in our DFT code's intrinsic atomic orbitals.", "bonds_in_HSE06": {"broken": ["Si152–Si170"], "formed": ["Si170–H246"]}, "barrier_eV": {"HSE06": 0.0, "HISS": 0.0, "LC-ωPBE": 0.0, "r²SCAN": 0.0, "r²SCAN+rVV10": 0.0, "RPBE": 0.0}, "reverse_barrier_eV": {"HSE06": 1.07, "HISS": 1.06, "LC-ωPBE": 1.05, "r²SCAN": 1.1, "r²SCAN+rVV10": 1.07, "RPBE": 1.19}, "reaction_energy_eV": {"HSE06": -1.07, "HISS": -1.06, "LC-ωPBE": -1.05, "r²SCAN": -1.1, "r²SCAN+rVV10": -1.07, "RPBE": -1.19}, "eV over the neutral site alone and a free H atom": {"start": {"HSE06": 0.21, "HISS": 0.18, "LC-ωPBE": 0.2, "r²SCAN": 0.03, "r²SCAN+rVV10": -0.05, "RPBE": 0.38}, "top": {"HSE06": 0.21, "HISS": 0.18, "LC-ωPBE": 0.2, "r²SCAN": 0.03, "r²SCAN+rVV10": -0.05, "RPBE": 0.38}, "end": {"HSE06": -0.86, "HISS": -0.88, "LC-ωPBE": -0.85, "r²SCAN": -1.07, "r²SCAN+rVV10": -1.12, "RPBE": -0.8}}, "agreement_of_the_functionals": {"spread_of_the_barrier": "0.00 eV, where HSE06's barrier is 0.00 eV", "all_give_the_reaction_energy_one_sign": true}, "paths": {"HSE06": {"distance_along_it_angstrom": [0.0, 0.65, 1.28, 1.87, 2.48, 3.09, 3.69], "uncorrected_energy_eV": [0.0, -0.02, -0.19, -0.56, -0.84, -1.03, -1.07], "lengths_angstrom": {"Si152–Si170": [2.37, 2.37, 2.41, 2.58, 2.86, 3.12, 3.23], "Si170–H246": [3.14, 2.5, 1.89, 1.55, 1.48, 1.46, 1.46]}}, "r²SCAN": {"distance_along_it_angstrom": [0.0, 0.66, 1.23, 1.8, 2.38, 2.99, 3.64], "uncorrected_energy_eV": [0.0, -0.04, -0.21, -0.58, -0.84, -1.05, -1.1], "lengths_angstrom": {"Si152–Si170": [2.38, 2.38, 2.41, 2.58, 2.83, 3.11, 3.24], "Si170–H246": [3.14, 2.49, 1.92, 1.55, 1.49, 1.46, 1.46]}}}, "hydrogen's_vibrations_in_r²SCAN": {"moving_atoms_with_all_others_held": ["H246"], "harmonic_modes_per_cm": {"start": [146, 318, 497], "top": [146, 318, 497], "end": [762, 899, 2325]}, "zero_point_energy_to_add_eV": {"barrier": {"H": 0.0, "D": 0.0}, "reverse_barrier": {"H": -0.188, "D": -0.133}, "reaction_energy": {"H": 0.188, "D": 0.133}}}, "electrons_in_HSE06": {"gap of amorphous InGaZnO₄, eV": 2.62, "start": {"iao_charges": {"H246": 0.0, "Si170": 1.39, "Si152": 1.4}, "hirshfeld_spins": {"H246": 0.75}, "localised orbitals over the valence edge of amorphous InGaZnO₄": [{"eV": -0.25, "spin": "down", "filling": 1.0, "largest_shares": {"Si170": 0.22, "Si152": 0.21, "O194": 0.1, "O213": 0.09}}, {"eV": 0.26, "spin": "up", "filling": 1.0, "largest_shares": {"H246": 0.67}}]}, "top": {"iao_charges": {"H246": 0.0, "Si170": 1.39, "Si152": 1.4}, "hirshfeld_spins": {"H246": 0.75}, "localised orbitals over the valence edge of amorphous InGaZnO₄": [{"eV": -0.25, "spin": "down", "filling": 1.0, "largest_shares": {"Si170": 0.22, "Si152": 0.21, "O194": 0.1, "O213": 0.09}}, {"eV": 0.26, "spin": "up", "filling": 1.0, "largest_shares": {"H246": 0.67}}]}, "end": {"iao_charges": {"H246": -0.19, "Si170": 1.57, "Si152": 1.39}, "hirshfeld_spins": {"Si152": 0.55, "O220": 0.09}, "localised orbitals over the valence edge of amorphous InGaZnO₄": [{"eV": 2.19, "spin": "up", "filling": 1.0, "largest_shares": {"Si152": 0.48, "H246": 0.12, "O220": 0.11}}, {"eV": 5.32, "spin": "down", "filling": 0.0, "largest_shares": {"Si152": 0.42, "H246": 0.11, "O220": 0.09}}]}}, "ends_in_HSE06": {"start": [{"atom": "H246", "bonds_angstrom": {}}, {"atom": "Si170", "bonds_angstrom": {"O97": 1.62, "O194": 1.622, "O118": 1.632, "Si152": 2.373}, "bond_angles_degrees": [102.0, 102.2, 107.0, 109.6, 110.8, 125.2]}, {"atom": "Si152", "bonds_angstrom": {"O95": 1.635, "O220": 1.646, "O213": 1.646, "Si170": 2.373}, "bond_angles_degrees": [105.5, 105.8, 109.2, 109.8, 112.4, 113.8]}], "end": [{"atom": "H246", "bonds_angstrom": {"Si170": 1.456}}, {"atom": "Si170", "bonds_angstrom": {"H246": 1.456, "O194": 1.611, "O118": 1.621, "O97": 1.63}, "bond_angles_degrees": [104.8, 105.5, 107.0, 110.4, 113.3, 116.1]}, {"atom": "Si152", "bonds_angstrom": {"O95": 1.631, "O213": 1.646, "O220": 1.647}, "bond_angles_degrees": [109.7, 110.9, 112.3]}]}, "near_atoms_in_HSE06_angstrom": {"start": {"H246": [0.0, 0.0, 0.0], "O203": [-0.82, 1.09, 1.87], "O128": [1.66, 0.15, -1.74], "O210": [-1.97, -1.57, -0.96], "O95": [-0.25, -2.6, 0.7], "O205": [-1.81, 0.7, -2.11], "O118": [2.62, -1.38, 0.15], "Si152": [0.32, -2.16, 2.17], "Si170": [2.38, -1.06, 1.74], "Si151": [2.69, -1.03, -1.41], "Si172": [0.08, 2.44, 2.16], "Si164": [-1.4, -2.95, -0.38], "O140": [0.99, 3.05, 0.96], "O213": [-0.71, -1.22, 3.04], "O87": [0.37, 2.29, -2.47], "O97": [2.69, 0.5, 2.03], "Si167": [-1.33, 0.27, 3.2], "O91": [1.16, 2.08, 3.33], "Si169": [2.7, 1.75, 3.06], "O220": [0.6, -3.56, 2.98], "O229": [-0.91, 1.3, 4.43], "O194": [3.51, -1.8, 2.64], "O182": [3.9, -3.93, 1.23], "Si145": [4.01, -3.32, 2.73], "O116": [1.78, 5.34, 1.86], "Si171": [1.61, -4.82, 3.22], "O235": [3.05, -4.21, 3.65]}, "top, those over 0.1 Å from the start": {}, "end, those over 0.1 Å from the start": {"H246": [1.33, -0.46, 1.96], "O203": [-0.77, 0.92, 1.78], "O210": [-1.88, -1.52, -0.98], "O95": [-0.33, -2.77, 0.71], "O118": [2.8, -1.22, 0.15], "Si152": [0.15, -2.49, 2.25], "Si170": [2.74, -0.67, 1.67], "Si172": [0.22, 2.2, 2.08], "O140": [1.09, 2.92, 0.9], "O213": [-0.81, -1.4, 3.01], "O97": [3.5, 0.75, 1.95], "Si167": [-1.32, 0.14, 3.14], "O91": [1.37, 1.68, 3.11], "Si169": [2.96, 1.87, 3.01], "O220": [0.19, -3.92, 3.08], "O229": [-0.81, 1.16, 4.34], "O194": [3.45, -1.71, 2.68], "O182": [3.78, -3.84, 1.2], "Si145": [3.85, -3.26, 2.72], "O116": [1.63, 5.34, 1.75], "Si171": [1.45, -4.94, 3.18], "O235": [2.79, -4.12, 3.57]}}, "other_routes_in_r²SCAN": ["Its top lies 0.12 eV under the given one's, and in it Si152–H246 doesn't change as named."], "run_times": ["r²SCAN relaxation in our DFT code (245 atoms): 64 s on 16 vCPUs (AMD EPYC).", "r²SCAN single point with a search for lower states in our DFT code, 4 runs (244 to 245 atoms): 119 to 406 s each on 16 vCPUs (AMD EPYC, Intel Xeon).", "sketches of the reaction's routes from a model of springs: 4 s on 2 vCPUs (AMD EPYC).", "searches for saddles and their ends with a learned potential, and not DFT (245 atoms): 80 s on one shared H100.", "r²SCAN single point in our DFT code, 3 runs (245 atoms): 111 to 137 s each on 16 vCPUs (AMD EPYC).", "r²SCAN relaxation of a reaction's end in our DFT code, 6 runs (244 to 245 atoms): 158 to 758 s each on 16 vCPUs (AMD EPYC, Intel Xeon).", "r²SCAN elastic band in our DFT code, 2 runs (245 atoms): 1,146 to 1,540 s each on 32 vCPUs (AMD EPYC).", "HSE06 relaxation in our DFT code (245 atoms): 499 s on 16 vCPUs (AMD EPYC).", "HSE06 single point with a search for lower states in our DFT code, 4 runs (244 to 245 atoms): 34 to 53 s each on one H200.", "HSE06 relaxation of a reaction's end in our DFT code, 4 runs (244 to 245 atoms): 16 to 56 s each on one H200.", "HSE06 elastic band in our DFT code (245 atoms): 145 s on one H200.", "HISS single point with a search for lower states in our DFT code, 4 runs (244 to 245 atoms): 54 to 61 s each on one H200.", "RPBE single point with a search for lower states in our DFT code, 4 runs (244 to 245 atoms): 85 to 310 s each on 16 vCPUs (AMD EPYC, Intel Xeon).", "r²SCAN+rVV10 single point with a search for lower states in our DFT code, 4 runs (244 to 245 atoms): 113 to 391 s each on 16 vCPUs (AMD EPYC).", "LC-ωPBE single point with a search for lower states in our DFT code, 3 runs (244 to 245 atoms): 63 to 70 s each on one H200.", "LC-ωPBE single point with a search for lower states in our DFT code (245 atoms): 70 s on one H100.", "r²SCAN displacements of hydrogen in our DFT code, 2 runs (245 atoms): 401 to 484 s each on 16 vCPUs (AMD EPYC)."]}